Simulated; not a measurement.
{"material": "ZnS₀.₀₆₂₅Se₀.₉₃₇₅/GaAs₀.₇₅Sb₀.₂₅ on GaAs(110)", "family": "junctions between semiconductors of different families", "design": {"substrate": "GaAs", "face": "110", "first": "ZnS0.0625Se0.9375", "second": "GaAs0.75Sb0.25"}, "junction": "ZnS₀.₀₆₂₅Se₀.₉₃₇₅/GaAs₀.₇₅Sb₀.₂₅ on GaAs(110)", "substrate": "GaAs", "face": "110", "method": "VASP. Each layer is strained to the substrate's lattice and relaxed in r²SCAN+rVV10. Its band edges are HSE06's, plus the shift that spin–orbit coupling gives the valence edge in r²SCAN. A superlattice of the two, relaxed in r²SCAN, lines them up. An alloy's conduction edge is the centre of its lowest unfolded valley. Its valence edge comes from the centre of its cell's three top levels, split again by the standard three-band formula, with its parents' calculated splitting under this strain and the cell's own strength of spin–orbit coupling.", "check_against_measurements": {"summary": "Against 14 measured junctions between families, the barrier for holes missed by 0.38 eV on average and by up to 0.75. Ten have germanium or its tin alloy as one side, six of them from one laboratory, and all ten steps came out too large in size. Only two join a III–V to a II–VI, and both came out about 0.2 eV too small. The other two, with silicon and copper chloride, came out 0.6 eV too small, and silicon-rich layers were left out of these rules after that was seen. Ten were measured on (001), where the offset depends on the interface's make-up, and all were calculated on (110). Barriers for electrons missed by 0.34 on average, their changes were no better than predicting none, and the gaps weren't scored.", "properties": {"barrier for holes": {"bar": "missed, with values 0.38 eV off on average against a bar of 0.34, though its error in a change is 0.17 where predicting no change has 0.49", "least_change_taken_as_resolved": "0.65 eV"}}, "failed": {"barrier for electrons": "an error in a change of 0.34 eV, against a bar of 0.17 and 0.33 for predicting no change"}}, "limits": "The atoms are at rest and the interfaces abrupt. Each layer is taken as coherent and uniform, whether or not it could be grown so. This method's gaps are mostly too small, by up to about 0.3 eV in cubic III–V compounds, 0.5 in cubic II–VI ones and 0.9 in ZnO, so it can close a narrow gap that is really open. Real interfaces between families mix and dope each other, which is left out. Against the centre of the top levels in cells of 256 atoms, in r²SCAN without spin–orbit coupling, an alloy's valence edge was mostly within 0.04 eV, but up to 0.12 too low in alloys of very unlike anions, whose highest, partly localised level lay up to 0.18 above it. The small cell also mixes the valleys, so the conduction edge can lie 0.3 eV above the cell's lowest level, and is then uncertain by about 0.1.", "definition": "A barrier is the step in energy that a carrier meets in passing from the first layer into the second, as the mean of the superlattice's two interfaces. For electrons it is the second layer's conduction edge less the first's, and for holes the first layer's valence edge less the second's.", "barriers_eV": {"HSE06": {"electrons": -0.008, "holes": -1.346}, "HSE06 with spin–orbit coupling": {"electrons": -0.008, "holes": -1.359}}, "alignment_as_calculated": "of type I, with both carriers in the second layer, though its smaller barrier is near enough to zero for the method's error to change the type", "first_layer": {"material": "ZnS0.0625Se0.9375", "cell": "one special quasirandom structure of 32 atoms", "unstrained_a_by_Vegards_law_A": 5.63, "mean_strain_in_plane_percent": 0.37, "strain_along_growth_axis_percent": -0.26, "mean_tensile_stress_in_plane_GPa": 0.5, "mean_bond_lengths_A": {"Zn–S": 2.359, "Zn–Se": 2.448}, "band_gap_eV": {"HSE06": 2.434, "HSE06 with spin–orbit coupling": 2.326}, "HSE06_valleys_above_conduction_edge_eV": {"Γ": [0.0], "L": [1.21, 1.21, 1.26, 1.26], "X": [1.38, 1.38, 1.39], "Δ": [1.51, 1.51, 1.52]}, "splitting_of_top_two_valence_bands_from_its_parents_under_this_strain_eV": 0.026, "small_cells_own_highest_level_above_the_valence_edge_eV": 0.0, "structure_before_relaxing": {"cell_A": [[7.992, 0.0, 0.0], [0.0, 11.302, 0.0], [0.0, 0.0, 7.944]], "symbols": ["Zn", "S", "Zn", "Se", "Zn", "Se", "Zn", "Se", "Zn", "Se", "Zn", "Se", "Zn", "Se", "Zn", "Se", "Zn", "Se", "Zn", "Se", "Zn", "Se", "Zn", "Se", "Zn", "Se", "Zn", "Se", "Zn", "Se", "Zn", "Se"], "positions_A": [[0.0, 0.0, 0.993], [0.0, 1.413, 2.979], [1.998, 2.826, 2.979], [1.998, 4.238, 0.993], [0.0, 0.0, 4.965], [0.0, 1.413, 6.951], [1.998, 2.826, 6.951], [1.998, 4.238, 4.965], [0.0, 5.651, 0.993], [0.0, 7.064, 2.979], [1.998, 8.476, 2.979], [1.998, 9.889, 0.993], [0.0, 5.651, 4.965], [0.0, 7.064, 6.951], [1.998, 8.476, 6.951], [1.998, 9.889, 4.965], [3.996, 0.0, 0.993], [3.996, 1.413, 2.979], [5.994, 2.826, 2.979], [5.994, 4.238, 0.993], [3.996, 0.0, 4.965], [3.996, 1.413, 6.951], [5.994, 2.826, 6.951], [5.994, 4.238, 4.965], [3.996, 5.651, 0.993], [3.996, 7.064, 2.979], [5.994, 8.476, 2.979], [5.994, 9.889, 0.993], [3.996, 5.651, 4.965], [3.996, 7.064, 6.951], [5.994, 8.476, 6.951], [5.994, 9.889, 4.965]]}, "structure_after_relaxing": {"cell_A": [[7.992, 0.0, 0.0], [0.0, 11.302, 0.0], [0.0, 0.0, 7.941]], "symbols": ["Zn", "S", "Zn", "Se", "Zn", "Se", "Zn", "Se", "Zn", "Se", "Zn", "Se", "Zn", "Se", "Zn", "Se", "Zn", "Se", "Zn", "Se", "Zn", "Se", "Zn", "Se", "Zn", "Se", "Zn", "Se", "Zn", "Se", "Zn", "Se"], "positions_A": [[0.0, 0.053, 1.056], [0.0, 1.416, 2.978], [1.936, 2.767, 2.978], [1.99, 4.223, 1.006], [-0.0, 0.053, 4.9], [-0.0, 1.41, 6.949], [1.993, 2.823, 6.949], [1.99, 4.223, 4.95], [-0.0, 5.644, 0.994], [0.0, 7.066, 2.978], [1.997, 8.477, 2.978], [1.984, 9.911, 1.001], [0.0, 5.644, 4.962], [-0.0, 7.064, 6.949], [1.988, 8.488, 6.949], [1.984, 9.911, 4.955], [3.996, -0.003, 0.995], [3.996, 1.42, 2.978], [6.055, 2.767, 2.978], [6.002, 4.223, 1.006], [3.996, -0.003, 4.961], [3.996, 1.417, 6.949], [5.998, 2.823, 6.949], [6.002, 4.223, 4.95], [3.996, 5.635, 0.999], [3.996, 7.067, 2.978], [5.994, 8.477, 2.978], [6.008, 9.911, 1.001], [3.996, 5.635, 4.957], [3.996, 7.069, 6.949], [6.004, 8.488, 6.949], [6.008, 9.911, 4.955]]}}, "second_layer": {"material": "GaAs0.75Sb0.25", "cell": "one special quasirandom structure of 32 atoms", "unstrained_a_by_Vegards_law_A": 5.766, "mean_strain_in_plane_percent": -1.99, "strain_along_growth_axis_percent": 1.26, "mean_tensile_stress_in_plane_GPa": -3.1, "mean_bond_lengths_A": {"Ga–As": 2.443, "Ga–Sb": 2.577}, "band_gap_eV": {"HSE06": 1.081, "HSE06 with spin–orbit coupling": 0.959}, "HSE06_valleys_above_conduction_edge_eV": {"Γ": [0.0], "L": [0.46, 0.45, 0.12, 0.12], "Δ": [0.59, 0.57, 0.3], "X": [0.66, 0.66, 0.31]}, "splitting_of_top_two_valence_bands_from_its_parents_under_this_strain_eV": 0.134, "small_cells_own_highest_level_above_the_valence_edge_eV": 0.061, "structure_before_relaxing": {"cell_A": [[7.992, 0.0, 0.0], [0.0, 11.302, 0.0], [0.0, 0.0, 8.254]], "symbols": ["Ga", "As", "Ga", "As", "Ga", "As", "Ga", "As", "Ga", "As", "Ga", "As", "Ga", "Sb", "Ga", "As", "Ga", "As", "Ga", "As", "Ga", "Sb", "Ga", "Sb", "Ga", "As", "Ga", "As", "Ga", "Sb", "Ga", "As"], "positions_A": [[0.0, 0.0, 1.032], [0.0, 1.413, 3.095], [1.998, 2.826, 3.095], [1.998, 4.238, 1.032], [0.0, 0.0, 5.158], [0.0, 1.413, 7.222], [1.998, 2.826, 7.222], [1.998, 4.238, 5.158], [0.0, 5.651, 1.032], [0.0, 7.064, 3.095], [1.998, 8.476, 3.095], [1.998, 9.889, 1.032], [0.0, 5.651, 5.158], [0.0, 7.064, 7.222], [1.998, 8.476, 7.222], [1.998, 9.889, 5.158], [3.996, 0.0, 1.032], [3.996, 1.413, 3.095], [5.994, 2.826, 3.095], [5.994, 4.238, 1.032], [3.996, 0.0, 5.158], [3.996, 1.413, 7.222], [5.994, 2.826, 7.222], [5.994, 4.238, 5.158], [3.996, 5.651, 1.032], [3.996, 7.064, 3.095], [5.994, 8.476, 3.095], [5.994, 9.889, 1.032], [3.996, 5.651, 5.158], [3.996, 7.064, 7.222], [5.994, 8.476, 7.222], [5.994, 9.889, 5.158]]}, "structure_after_relaxing": {"cell_A": [[7.992, 0.0, 0.0], [0.0, 11.302, 0.0], [0.0, 0.0, 8.257]], "symbols": ["Ga", "As", "Ga", "As", "Ga", "As", "Ga", "As", "Ga", "As", "Ga", "As", "Ga", "Sb", "Ga", "As", "Ga", "As", "Ga", "As", "Ga", "Sb", "Ga", "Sb", "Ga", "As", "Ga", "As", "Ga", "Sb", "Ga", "As"], "positions_A": [[0.015, 0.015, 1.051], [0.015, 1.369, 3.082], [1.99, 2.789, 3.091], [1.981, 4.196, 1.078], [-0.001, 0.034, 5.143], [0.019, 1.377, 7.243], [1.914, 2.907, 7.227], [1.979, 4.195, 5.112], [0.005, 5.613, 1.142], [0.015, 7.08, 3.077], [1.983, 8.49, 3.079], [1.982, 9.9, 1.078], [0.09, 5.692, 5.049], [0.015, 7.07, 7.238], [1.998, 8.675, 7.235], [1.984, 9.906, 5.111], [3.984, -0.062, 1.135], [3.978, 1.376, 3.077], [5.998, 2.712, 3.017], [6.011, 4.202, 1.095], [3.998, -0.032, 5.053], [3.987, 1.374, 7.24], [6.089, 2.844, 7.329], [6.006, 4.198, 5.124], [3.99, 5.587, 1.126], [3.978, 7.074, 3.077], [6.005, 8.464, 3.095], [6.011, 9.898, 1.077], [3.9, 5.668, 5.064], [3.979, 7.069, 7.24], [5.992, 8.648, 7.221], [6.008, 9.902, 5.111]]}}, "superlattice_before_relaxing": {"cell_A": [[7.992, 0.0, 0.0], [0.0, 11.302, 0.0], [0.0, 0.0, 32.397]], "symbols": ["Zn", "S", "Zn", "Se", "Zn", "Se", "Zn", "Se", "Zn", "Se", "Zn", "Se", "Zn", "Se", "Zn", "Se", "Zn", "Se", "Zn", "Se", "Zn", "Se", "Zn", "Se", "Zn", "Se", "Zn", "Se", "Zn", "Se", "Zn", "Se", "Zn", "S", "Zn", "Se", "Zn", "Se", "Zn", "Se", "Zn", "Se", "Zn", "Se", "Zn", "Se", "Zn", "Se", "Zn", "Se", "Zn", "Se", "Zn", "Se", "Zn", "Se", "Zn", "Se", "Zn", "Se", "Zn", "Se", "Zn", "Se", "Ga", "As", "Ga", "As", "Ga", "As", "Ga", "As", "Ga", "As", "Ga", "As", "Ga", "Sb", "Ga", "As", "Ga", "As", "Ga", "As", "Ga", "Sb", "Ga", "Sb", "Ga", "As", "Ga", "As", "Ga", "Sb", "Ga", "As", "Ga", "As", "Ga", "As", "Ga", "As", "Ga", "As", "Ga", "As", "Ga", "As", "Ga", "Sb", "Ga", "As", "Ga", "As", "Ga", "As", "Ga", "Sb", "Ga", "Sb", "Ga", "As", "Ga", "As", "Ga", "Sb", "Ga", "As"], "positions_A": [[-0.0, 0.053, 1.056], [-0.0, 1.416, 2.978], [1.936, 2.767, 2.978], [1.99, 4.223, 1.006], [-0.0, 0.053, 4.9], [-0.0, 1.41, 6.949], [1.993, 2.823, 6.949], [1.99, 4.223, 4.95], [-0.0, 5.644, 0.994], [-0.0, 7.066, 2.978], [1.997, 8.477, 2.978], [1.984, 9.911, 1.001], [-0.0, 5.644, 4.962], [-0.0, 7.064, 6.949], [1.988, 8.488, 6.949], [1.984, 9.911, 4.955], [3.996, 11.299, 0.995], [3.996, 1.42, 2.978], [6.055, 2.767, 2.978], [6.002, 4.223, 1.006], [3.996, 11.299, 4.961], [3.996, 1.417, 6.949], [5.998, 2.823, 6.949], [6.002, 4.223, 4.95], [3.996, 5.635, 0.999], [3.996, 7.067, 2.978], [5.994, 8.477, 2.978], [6.008, 9.911, 1.001], [3.996, 5.635, 4.957], [3.996, 7.069, 6.949], [6.004, 8.488, 6.949], [6.008, 9.911, 4.955], [-0.0, 0.053, 8.997], [-0.0, 1.416, 10.919], [1.936, 2.767, 10.919], [1.99, 4.223, 8.947], [-0.0, 0.053, 12.841], [-0.0, 1.41, 14.89], [1.993, 2.823, 14.89], [1.99, 4.223, 12.891], [-0.0, 5.644, 8.935], [-0.0, 7.066, 10.919], [1.997, 8.477, 10.919], [1.984, 9.911, 8.942], [-0.0, 5.644, 12.904], [-0.0, 7.064, 14.89], [1.988, 8.488, 14.89], [1.984, 9.911, 12.897], [3.996, 11.299, 8.936], [3.996, 1.42, 10.919], [6.055, 2.767, 10.919], [6.002, 4.223, 8.947], [3.996, 11.299, 12.902], [3.996, 1.417, 14.89], [5.998, 2.823, 14.89], [6.002, 4.223, 12.891], [3.996, 5.635, 8.94], [3.996, 7.067, 10.919], [5.994, 8.477, 10.919], [6.008, 9.911, 8.942], [3.996, 5.635, 12.899], [3.996, 7.069, 14.89], [6.004, 8.488, 14.89], [6.008, 9.911, 12.897], [0.015, 0.015, 16.934], [0.015, 1.369, 18.965], [1.99, 2.789, 18.974], [1.981, 4.196, 16.961], [7.991, 0.034, 21.025], [0.019, 1.377, 23.125], [1.914, 2.907, 23.11], [1.979, 4.195, 20.995], [0.005, 5.613, 17.024], [0.015, 7.08, 18.96], [1.983, 8.49, 18.962], [1.982, 9.9, 16.961], [0.09, 5.692, 20.931], [0.015, 7.07, 23.121], [1.998, 8.675, 23.117], [1.984, 9.906, 20.994], [3.984, 11.24, 17.018], [3.978, 1.376, 18.96], [5.998, 2.712, 18.899], [6.011, 4.202, 16.977], [3.998, 11.27, 20.936], [3.987, 1.374, 23.122], [6.089, 2.844, 23.212], [6.006, 4.198, 21.007], [3.99, 5.587, 17.008], [3.978, 7.074, 18.96], [6.005, 8.464, 18.978], [6.011, 9.898, 16.96], [3.9, 5.668, 20.947], [3.979, 7.069, 23.122], [5.992, 8.648, 23.103], [6.008, 9.902, 20.993], [0.015, 0.015, 25.191], [0.015, 1.369, 27.222], [1.99, 2.789, 27.231], [1.981, 4.196, 25.218], [7.991, 0.034, 29.283], [0.019, 1.377, 31.383], [1.914, 2.907, 31.367], [1.979, 4.195, 29.252], [0.005, 5.613, 25.282], [0.015, 7.08, 27.217], [1.983, 8.49, 27.219], [1.982, 9.9, 25.218], [0.09, 5.692, 29.189], [0.015, 7.07, 31.378], [1.998, 8.675, 31.375], [1.984, 9.906, 29.251], [3.984, 11.24, 25.275], [3.978, 1.376, 27.217], [5.998, 2.712, 27.157], [6.011, 4.202, 25.235], [3.998, 11.27, 29.193], [3.987, 1.374, 31.38], [6.089, 2.844, 31.469], [6.006, 4.198, 29.264], [3.99, 5.587, 25.266], [3.978, 7.074, 27.217], [6.005, 8.464, 27.235], [6.011, 9.898, 25.217], [3.9, 5.668, 29.204], [3.979, 7.069, 31.379], [5.992, 8.648, 31.36], [6.008, 9.902, 29.251]]}, "superlattice_after_relaxing": {"cell_A": [[7.992, 0.0, 0.0], [0.0, 11.302, 0.0], [0.0, 0.0, 32.397]], "symbols": ["Zn", "S", "Zn", "Se", "Zn", "Se", "Zn", "Se", "Zn", "Se", "Zn", "Se", "Zn", "Se", "Zn", "Se", "Zn", "Se", "Zn", "Se", "Zn", "Se", "Zn", "Se", "Zn", "Se", "Zn", "Se", "Zn", "Se", "Zn", "Se", "Zn", "S", "Zn", "Se", "Zn", "Se", "Zn", "Se", "Zn", "Se", "Zn", "Se", "Zn", "Se", "Zn", "Se", "Zn", "Se", "Zn", "Se", "Zn", "Se", "Zn", "Se", "Zn", "Se", "Zn", "Se", "Zn", "Se", "Zn", "Se", "Ga", "As", "Ga", "As", "Ga", "As", "Ga", "As", "Ga", "As", "Ga", "As", "Ga", "Sb", "Ga", "As", "Ga", "As", "Ga", "As", "Ga", "Sb", "Ga", "Sb", "Ga", "As", "Ga", "As", "Ga", "Sb", "Ga", "As", "Ga", "As", "Ga", "As", "Ga", "As", "Ga", "As", "Ga", "As", "Ga", "As", "Ga", "Sb", "Ga", "As", "Ga", "As", "Ga", "As", "Ga", "Sb", "Ga", "Sb", "Ga", "As", "Ga", "As", "Ga", "Sb", "Ga", "As"], "positions_A": [[0.014, 0.106, 0.988], [0.002, 1.326, 3.014], [1.93, 2.661, 2.989], [1.974, 4.12, 0.998], [0.003, -0.046, 4.928], [-0.002, 1.321, 6.977], [1.987, 2.743, 6.969], [1.991, 4.139, 4.959], [0.01, 5.588, 1.028], [-0.001, 6.969, 3.038], [1.991, 8.365, 2.983], [1.959, 9.893, 1.057], [0.001, 5.558, 5.021], [-0.002, 6.984, 7.001], [1.985, 8.41, 6.975], [1.988, 9.813, 4.966], [3.99, 11.237, 1.073], [4.001, 1.343, 3.057], [6.069, 2.662, 3.033], [6.027, 4.128, 1.063], [3.995, 11.208, 5.018], [3.991, 1.332, 7.0], [5.997, 2.739, 6.98], [6.0, 4.144, 4.986], [3.994, 5.537, 1.021], [4.002, 6.973, 3.011], [6.006, 8.385, 2.963], [6.037, 9.892, 1.006], [3.994, 5.559, 5.002], [3.993, 6.988, 6.995], [6.003, 8.411, 6.971], [6.005, 9.816, 4.959], [-0.004, -0.029, 9.036], [-0.004, 1.33, 10.963], [1.927, 2.687, 10.961], [1.983, 4.138, 8.981], [-0.004, -0.029, 12.891], [-0.004, 1.365, 14.935], [1.995, 2.821, 15.024], [1.983, 4.127, 12.942], [-0.006, 5.565, 8.991], [-0.005, 6.988, 10.978], [1.992, 8.402, 10.961], [1.98, 9.827, 8.976], [-0.004, 5.548, 12.953], [-0.006, 7.005, 14.927], [1.99, 8.453, 14.984], [1.979, 9.828, 12.94], [3.99, 11.22, 8.992], [3.99, 1.339, 10.976], [6.055, 2.682, 10.953], [5.997, 4.139, 8.982], [3.992, 11.211, 12.954], [3.995, 1.368, 14.931], [5.992, 2.826, 14.986], [6.0, 4.132, 12.917], [3.989, 5.553, 8.99], [3.989, 6.986, 10.973], [5.987, 8.403, 10.965], [6.002, 9.827, 8.976], [3.99, 5.531, 12.938], [3.997, 7.005, 14.916], [5.996, 8.472, 15.01], [6.005, 9.827, 12.949], [0.008, -0.033, 16.999], [0.017, 1.459, 18.927], [1.994, 2.896, 18.96], [2.002, 4.275, 16.95], [7.991, 0.136, 20.997], [0.025, 1.467, 23.097], [1.921, 2.992, 23.089], [1.973, 4.278, 20.983], [0.0, 5.649, 17.0], [0.017, 7.18, 18.897], [1.991, 8.6, 18.958], [2.001, 9.901, 16.905], [0.086, 5.776, 20.863], [0.016, 7.153, 23.061], [1.999, 8.757, 23.091], [1.982, 10.004, 20.981], [3.985, 11.283, 16.975], [3.976, 1.463, 18.889], [5.995, 2.814, 18.845], [5.988, 4.277, 16.904], [4.0, 11.359, 20.878], [3.992, 1.462, 23.067], [6.094, 2.928, 23.186], [6.01, 4.27, 20.973], [3.994, 5.671, 17.009], [3.977, 7.175, 18.938], [6.0, 8.564, 18.992], [5.988, 9.906, 16.949], [3.901, 5.736, 20.901], [3.981, 7.151, 23.072], [5.994, 8.73, 23.08], [6.013, 9.998, 20.988], [0.015, 0.099, 25.154], [0.017, 1.462, 27.176], [1.995, 2.878, 27.186], [1.985, 4.287, 25.182], [7.994, 0.122, 29.227], [0.034, 1.414, 31.335], [1.931, 2.906, 31.209], [1.984, 4.304, 29.189], [0.006, 5.697, 25.223], [0.017, 7.163, 27.158], [1.988, 8.569, 27.175], [1.984, 9.988, 25.183], [0.09, 5.799, 29.143], [0.025, 7.111, 31.367], [1.998, 8.711, 31.273], [1.989, 9.997, 29.195], [3.987, 11.33, 25.221], [3.982, 1.465, 27.163], [5.998, 2.808, 27.131], [6.011, 4.289, 25.202], [4.001, 11.364, 29.14], [3.985, 1.379, 31.367], [6.087, 2.83, 31.354], [6.002, 4.306, 29.235], [3.993, 5.677, 25.218], [3.983, 7.162, 27.167], [6.009, 8.55, 27.186], [6.012, 9.986, 25.181], [3.899, 5.788, 29.17], [3.975, 7.112, 31.389], [5.998, 8.658, 31.23], [6.01, 9.993, 29.188]]}, "run_times": ["r²SCAN+rVV10 relaxation of a strained layer in VASP, 2 runs (32 atoms): 1,529 to 1,728 s each on 16 vCPUs (AMD EPYC, Intel Xeon).", "r²SCAN and HSE06 levels of a strained layer in VASP, 2 runs (32 atoms): 1,974 to 3,413 s each on 16 vCPUs (AMD EPYC).", "r²SCAN levels of a strained layer, without and with spin–orbit coupling, in VASP, 2 runs (32 atoms): 596 to 624 s each on 16 vCPUs (Intel Xeon).", "r²SCAN relaxation of the superlattice in VASP (128 atoms): 2,604 s on 60 vCPUs (Intel Xeon)."]}